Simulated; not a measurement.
{"formula": "C4H8CuO6", "space_group": "P-1", "property": "magnetic ordering temperature, exchange couplings and magnons", "method": {"name": "r²SCAN+rVV10 fit to collinear orders' energies, with a classical Monte Carlo", "program": "The DFT code and UppASD 6.0.2", "known_error": "Our tests had too few crystals with such spins to give its error."}, "notes": ["The couplings are from the energies of collinear orders, with the relaxed crystal held. 17 runs were made, in cells of up to 76 atoms. The k-meshes have 16 to 36 points.", "This fit gave KCuF₃ five times its measured temperature, so with spins on Cu its temperatures may be far too high.", "The Curie–Weiss temperature is much rougher than an ordering temperature, and can have the wrong sign where couplings compete.", "A coupling's neighbours are the number of such pairs that an atom of its first site has, on average.", "With the same couplings, quantum spins S would have mean-field and Curie–Weiss temperatures (S + 1)/S times as large as these classical ones.", "The remaining notes are on the crystal's structure and ground state.", "r²SCAN binds monovalent Cu in oxides too weakly against divalent Cu and the metal, by about 0.1 eV for each Cu atom in our test against measurement. So it makes Cu₂O unstable against CuO and Cu, though the real one is stable.", "Without a U, the gap in r²SCAN+rVV10 of a compound with moments on an open d shell can be several times too narrow.", "r²SCAN+rVV10 can choose the wrong magnetic order, or give one to a crystal that really has none."], "values": {"neel_temperature_K": null, "mean_field_temperature_K": null, "curie_weiss_temperature_K": -99, "model_keeps_the_order": true, "magnon_bandwidth_meV": null, "mean_spins_with_what_they_induce_μB": {"Cu": 1.0}, "chief_couplings": [{"pair": "Cu–Cu", "distance_Å": 2.51, "neighbours": 1, "spins": "opposed", "J_meV": -25.5}, {"pair": "Cu–Cu", "distance_Å": 5.36, "neighbours": 1, "spins": "parallel", "J_meV": 0.09}, {"pair": "Cu–Cu", "distance_Å": 6.36, "neighbours": 2, "spins": "opposed", "J_meV": -0.14}, {"pair": "Cu–Cu", "distance_Å": 6.38, "neighbours": 1, "spins": "parallel", "J_meV": -0.03}]}, "structure": {"cell": {"a": 6.358, "b": 7.565, "c": 7.882, "alpha": 75.02, "beta": 74.31, "gamma": 82.56}, "sites": [["Cu", "2i", 0.0752, 0.3515, 0.4565], ["H", "2i", 0.1704, 0.2919, 1.0246], ["H", "2i", 0.2472, 0.7747, 0.7324], ["H", "2i", 0.2162, -0.0068, 0.3637], ["H", "2i", 0.2686, 0.9803, 0.6402], ["H", "2i", 0.3268, 0.4834, 0.9541], ["H", "2i", 0.4085, 0.1177, 0.3409], ["H", "2i", 0.4355, 0.807, -0.0017], ["H", "2i", 0.4672, 0.1149, 0.8461], ["C", "2i", 0.2013, 0.4241, 0.7506], ["C", "2i", 0.2972, 0.3638, 0.9134], ["C", "2i", 0.3156, 0.6689, 0.2687], ["C", "2i", 0.498, 0.7629, 0.1204], ["O", "2i", 0.0975, 0.5804, 0.727], ["O", "2i", 0.176, 0.7665, 0.3605], ["O", "2i", 0.2252, 0.3134, 0.6512], ["O", "2i", 0.2495, 0.1033, 0.3923], ["O", "2i", 0.3137, 0.8831, 0.7341], ["O", "2i", 0.3099, 0.4988, 0.289]], "relaxed_in": "r²SCAN+rVV10", "starting_structure": "a measured one from the Crystallography Open Database"}, "ground_state": {"method": "r²SCAN+rVV10", "program": "dft", "energy_above_hull_meV_per_atom": 92, "magnetic_order": "antiferromagnetic"}, "notes_on_the_results": {"notes": ["They are fitted to E = −Σ J e·e over pairs of unit vectors, so a positive J favours parallel spins. There are 6 couplings, out to 7.2 Å, which take in those of longer bonds. Of the couplings, 2 are too small to tell from none, and taken as none. The fit misses the energies by 0.01 meV per spin, where those energies span 26 meV per spin.", "All of one atom's couplings add up to: Cu +25.8 meV. In such a sum each counts as positive where it favours this order. In the model, parallel spins lie 26 meV per spin above this order, with the structure held.", "In the model this order is stable against every small turn, so no spiral, canting or other order lies lower.", "In a classical Monte Carlo (UppASD) it is disordered even at a twenty-fifth of the 100 K of mean field, so no ordering temperature or magnons are given. Its couplings of over a twentieth of the strongest join the spins only into small groups."]}, "run_times": {"this_property": ["r²SCAN+rVV10 single point, 17 runs (spin-polarised): from 13 s (38 atoms, 36 k-points) to 23 s (76 atoms, 18 k-points) on 16 vCPUs (AMD EPYC), summing to 5.2 min.", "UppASD, classical Heisenberg Monte Carlo temperature scan with the model's ground state and spin waves (4 spins and 10 couplings per cell, supercells of some thousands of spins): 11 s on 16 vCPUs (AMD EPYC).", "Together these used 86 vCPU-minutes."]}}